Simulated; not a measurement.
{"formula": "Nb14RuPt", "space_group": "Cmmm", "property": "orbital make-up of the electronic states", "method": {"name": "r²SCAN, with Löwdin's projections of the states", "program": "our DFT code", "known_error": "In our tests on 61 crystals, our DFT code and VASP agreed within 0.05 eV on a centre and 1 point on a share nine times in ten, but another choice of orbitals often changes a share by 10 to 60% of itself, and typically moves a centre by 0.1 eV, or by 0.3 for an early metal's d and 0.7 for a metal's p."}, "notes": ["Our DFT code projects the states on free atoms' orbitals, made orthogonal by Löwdin's method, and our own script averages over energy, so counts and shares are approximate.", "A shell's centre is the mean energy of the middle 80% of its filled states, over all its element's atoms, and its marks are the means around their 10% and 90% points. Its count includes its share of the bonds, so a formally empty shell has one too.", "Energies are from the Fermi level, and states are counted down to −12 eV, or −17 for Nb 4d. A shell may have gaps between its marks, so its centre is a mean and needn't be a level. Weight in a distant band can pull a mark far out, and the centre too.", "Densities of states are of both spins, and are converged to about 5%, except beside narrow peaks and in dips. Those at the Fermi level are averaged over about 0.1 eV, so beside a steep edge they take in its tail.", "The rest of the states lies in shells that aren't named, such as most elements' outer s, or in no orbital, as between the atoms. Most metals' empty p shells aren't projected on, so their neighbours' counts and shares take in part of that weight.", "These states are calculated without spin–orbit coupling, which would split Pt 5d."], "structure": {"cell": {"a": 6.565, "b": 9.311, "c": 9.139}, "sites": [["Nb", "2a", 0, 0, 0], ["Nb", "2b", 0.5, 0, 0], ["Nb", "4e", 0.25, 0.25, 0], ["Nb", "4f", 0.25, 0.25, 0.5], ["Nb", "8n", 0, 0.2484, 0.2551], ["Nb", "8o", 0.2562, 0, 0.2564], ["Ru", "2c", 0.5, 0, 0.5], ["Pt", "2d", 0, 0, 0.5]], "relaxed_in": "r²SCAN", "starting_structure": "a calculated one from the Alexandria database"}, "values": {"filled_shells": {"Nb 4d": {"electrons_per_atom": 4.2, "centre_eV": -1.86, "lower_mark_eV": -3.8, "upper_mark_eV": -0.4}, "Ru 4d": {"electrons_per_atom": 7.2, "centre_eV": -2.79, "lower_mark_eV": -4.1, "upper_mark_eV": -1.1}, "Pt 5d": {"electrons_per_atom": 8.7, "centre_eV": -4.44, "lower_mark_eV": -5.0, "upper_mark_eV": -2.2}}, "states_at_the_fermi_level_per_eV_per_atom": 0.85, "mean_states_per_eV_per_atom_in_ranges_from_the_fermi_level": {"−1.5 to 0 eV": 1.25, "−0.3 to 0 eV": 0.99, "0 to 0.3 eV": 0.75, "0 to 1.5 eV": 0.75}, "shares_at_the_fermi_level_percent": {"Nb 4d": 80, "Ru 4d": 4, "Pt 5d": 2, "the rest": 14}, "states_at_the_fermi_level_per_eV_per_atom_of_its_element": {"Nb 4d": 0.78, "Ru 4d": 0.52, "Pt 5d": 0.28}}, "ground_state": {"method": "r²SCAN", "program": "our DFT code", "energy_above_hull_meV_per_atom": 32, "magnetic_order": "none"}, "notes_on_the_results": {"notes": ["Within 1.5 eV of the Fermi level the density of states, per eV and atom and averaged over about 0.1 eV, is highest (1.43) at −0.45 eV. Within 1.5 eV of the Fermi level it is lowest (0.66) at +0.35 eV."]}, "run_times": {"this_property": ["Our DFT code, r²SCAN single point with density of states (16 atoms, 196 k-points, 1,152-point k-mesh for the density of states): 50 s on 16 vCPUs (AMD EPYC)."]}}